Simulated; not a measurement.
{"series": "Guests in place of Si at the Σ7 (321)[-111] symmetric tilt boundary of Si (diamond)", "what_changes": "the guest or its charge", "about": "These values are gathered from the members' own records, and the series may have further members that aren't given here. A pair of members is compared in the methods that have both. The methods disagree on it if two put it in opposite orders, each by more than any stated margin, and it's otherwise too close to tell if one is within that margin. Signs are counted likewise. A percentage is null where the mean size is within the margin. Agreement between methods doesn't show that they're right.", "quantities": [{"quantity": "segregation energy, in eV: the guest's lowest form at the boundary less its lowest in the bulk, so negative where it's bound", "methods_and_checks": ["r²SCAN relaxations, from a learned potential's search, with the other methods as single points on those structures, scaled to their own lattices. They're at 0 K, with one guest in a small periodic cell. DD-PBE0 is the dielectric-dependent hybrid, with 8.5% of exact exchange, from r²SCAN's ε∞ of the crystal. A guest is kept to its named sort of site, in the bulk too, though it may prefer another. In our tests on 11 cases in semiconductors, twice the area moved the lowest segregation energy by 0.02 eV on average (5% of the mean size, and at most 0.15 eV). Harder searches on other potentials found a form over 0.05 eV lower, in the bulk or at the boundary, in none of 20 random cases. Too few measurements could be compared to pass or fail our segregation energies in semiconductors. The mean error of r²SCAN was 0.62 eV for 3 enthalpies in polycrystalline Si (52% of their size, with all of ours too weakly bound). The median of three of our higher-energy boundaries stood for a polycrystal."], "members": [{"member": "Cu in place of Si, at charge 0", "r²SCAN": -1.28, "HSE06": -1.46, "DD-PBE0": -1.29, "PBEsol": -1.18}, {"member": "As in place of Si, at charge 0", "note": "In r²SCAN, in the perfect crystal, an electron or hole lies mostly in the host's states and not at the guest, so the energy depends on the cell's size and k-points. In PBEsol, in a grain's middle, an electron or hole lies mostly in the host's states and not at the guest, so the energy depends on the cell's size and k-points.", "r²SCAN": -0.46, "HSE06": -0.5, "DD-PBE0": -0.44, "PBEsol": -0.23}, {"member": "As in place of Si, at charge +1", "r²SCAN": -0.31, "HSE06": -0.31, "DD-PBE0": -0.29, "PBEsol": -0.28}, {"member": "Au in place of Si, at charge 0", "r²SCAN": -0.99, "HSE06": -1.12, "DD-PBE0": -1.02, "PBEsol": -0.95}], "agreement": {"margin": 0.05, "all methods": {"on_each_member's_sign": {"agree": 4, "disagree": 0}, "on_each_pair's_order": {"agree": 5, "disagree": 0, "too_close_to_tell": 1}}, "HSE06 against r²SCAN": {"on_each_member's_sign": {"agree": 4, "disagree": 0}, "on_each_pair's_order": {"agree": 6, "disagree": 0}, "mean_difference": -0.0875, "mean_absolute_difference_as_percent_of_the_mean_size": 11.5, "mean_absolute_difference_in_changes_between_members_as_percent_of_their_mean_size": 18.3}, "DD-PBE0 against r²SCAN": {"on_each_member's_sign": {"agree": 4, "disagree": 0}, "on_each_pair's_order": {"agree": 6, "disagree": 0}, "mean_difference": 0.0, "mean_absolute_difference_as_percent_of_the_mean_size": 2.6, "mean_absolute_difference_in_changes_between_members_as_percent_of_their_mean_size": 5.2}, "PBEsol against r²SCAN": {"on_each_member's_sign": {"agree": 4, "disagree": 0}, "on_each_pair's_order": {"agree": 5, "disagree": 0, "too_close_to_tell": 1}, "mean_difference": 0.1, "mean_absolute_difference_as_percent_of_the_mean_size": 13.2, "mean_absolute_difference_in_changes_between_members_as_percent_of_their_mean_size": 19.2}}}]}